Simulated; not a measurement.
{"formula": "Se2S", "space_group": "P1", "property": "Seebeck coefficient against doping and temperature", "of": {"carriers": "holes"}, "method": {"name": "Boltzmann equation at a constant relaxation time, on HSE06's bands with spin–orbit coupling, as our own script fitted them to its levels and r²SCAN's", "program": "The DFT code and BoltzTraP2 26.3.1", "known_error": "In our only tests with gaps over 1 eV in r²SCAN, on three oxides and TiCoSb, whose gaps reach 2.2 eV, it fell short of all 14 measured coefficients, typically by a third."}, "notes": ["BoltzTraP2 interpolated the bands from 654 k-points that symmetry leaves distinct, and misses further points near the edges by about 1 meV.", "Each mass is that of one parabolic band with as many holes and the same conductivity or Seebeck coefficient.", "The values without an axis are for grains of all orientations side by side. In so low a symmetry the axes are the conductivity's principal ones, which are found anew at each doping and temperature.", "While one sign of carrier conducts, the coefficient depends on how the relaxation time changes with energy, and not on its length. The second set of values has scattering in proportion to the density of states, which in doped crystals missed measurements by more, nearly always falling short, and sometimes had the wrong sign.", "Doping only moves the Fermi level in the static crystal's bands, which is crude at 10²¹ per cm³. Phonon drag and polarons are left out, and whether the crystal can be so doped or so heated isn't calculated.", "The remaining notes are on the crystal's structure and ground state.", "The gap in r²SCAN+rVV10 is typically 20 to 30% too narrow, by our tests."], "caution": "Some of these results are doubtful; see the notes after them.", "structure": {"cell": {"a": 5.68, "b": 5.726, "c": 5.584, "alpha": 81.74, "beta": 88.68, "gamma": 78.94}, "sites": [["Se", "1a", 0, 0, 0], ["Se", "1a", 0.0288, 0.5848, 0.1151], ["Se", "1a", 0.4522, 1.001, 0.5598], ["Se", "1a", 0.631, 0.5391, 0.1909], ["S", "1a", 0.0604, 0.0471, 0.6067], ["S", "1a", 0.5773, 0.6106, 0.5678]], "relaxed_in": "r²SCAN+rVV10", "starting_structure": "a calculated one from the Alexandria database"}, "values": {"net_doping_per_cm3": [1e+18, 1e+19, 1e+20, 1e+21], "seebeck_coefficient_microvolt_per_K": {"300 K": [620, 423, 231, 88], "600 K": [720, 522, 326, 147], "900 K": [772, 574, 376, 186]}, "seebeck_coefficient_with_scattering_by_density_of_states_microvolt_per_K": {"300 K": [551, 354, 168, 19], "600 K": [645, 447, 252, 77], "900 K": [706, 507, 310, 127]}, "seebeck_coefficient_by_axis_microvolt_per_K": {"best conducting": {"300 K": [619, 422, 230, 90], "600 K": [724, 526, 330, 153], "900 K": [780, 582, 385, 196]}, "second": {"300 K": [626, 428, 236, 86], "600 K": [717, 519, 323, 141], "900 K": [762, 564, 366, 174]}, "third": {"300 K": [613, 416, 226, 87], "600 K": [718, 520, 325, 148], "900 K": [773, 574, 377, 188]}}, "conductivity_over_relaxation_time_1e18_per_ohm_m_s": {"300 K": [0.02, 0.2, 2.0, 16], "600 K": [0.016, 0.16, 1.5, 13], "900 K": [0.012, 0.12, 1.2, 10]}, "conductivity_over_relaxation_time_by_axis_1e18_per_ohm_m_s": {"best conducting": {"300 K": [0.024, 0.24, 2.4, 19], "600 K": [0.019, 0.19, 1.8, 16], "900 K": [0.015, 0.15, 1.4, 13]}, "second": {"300 K": [0.023, 0.23, 2.3, 18], "600 K": [0.017, 0.17, 1.7, 14], "900 K": [0.013, 0.13, 1.3, 11]}, "third": {"300 K": [0.014, 0.14, 1.4, 11], "600 K": [0.011, 0.1, 1.0, 8.5], "900 K": [0.008, 0.08, 0.79, 6.9]}}, "fermi_level_below_the_valence_band_top_eV": {"300 K": [-0.12, -0.06, 0.01, 0.11], "600 K": [-0.31, -0.19, -0.06, 0.08], "900 K": [-0.52, -0.34, -0.16, 0.04]}, "conductivity_mass_in_electron_masses": {"300 K": [1.4, 1.4, 1.4, 1.8], "600 K": [1.8, 1.8, 1.9, 2.2], "900 K": [2.4, 2.4, 2.4, 2.7]}, "seebeck_mass_in_electron_masses": {"300 K": [2.7, 2.7, 2.7, 3.1], "600 K": [2.9, 2.9, 2.9, 3.0], "900 K": [2.9, 2.9, 2.9, 2.8]}, "highest_power_factor_over_relaxation_time_1e10_W_per_m_K2_s": {"300 K": 13, "600 K": 28, "900 K": 36}, "doping_at_that_power_factor_per_cm3": {"300 K": 4e+20, "600 K": 8e+20, "900 K": 1e+21}, "seebeck_coefficient_at_that_power_factor_microvolt_per_K": {"300 K": 130, "600 K": 166, "900 K": 186}, "gap_of_these_bands_eV": 1.95}, "ground_state": {"method": "r²SCAN+rVV10", "program": "dft", "energy_above_hull_meV_per_atom": 59, "magnetic_order": "none"}, "notes_on_the_results": {"notes": ["The bands are r²SCAN's, corrected by a fit to HSE06's own levels at 53 k-points. Near the edges the fit misses a point that is left out of it by about 5 meV, on average.", "The bands have a gap of 1.95 eV, against a gap of 1.35 eV in r²SCAN with spin–orbit coupling.", "Within 0.3 eV of their top, the valence bands have maxima at a point near k = (0.18, 0.49, −0.19) (2 valleys, in one spin–orbit branch), at a point near k = (0.42, 0.19, 0.32) (2 valleys, in one spin–orbit branch, 0.01 eV lower), at a point near k = (0.39, 0.17, 0.38) (2 valleys, in one spin–orbit branch, 0.09 eV lower), at a point near k = (0.18, 0.5, −0.18) (2 valleys, in one spin–orbit branch, 0.11 eV lower) and further off at other points. Here k is in the reciprocal axes of the conventional cell. Valleys with a barrier of under 15 meV between them count as one. Where the coupling parts the spins, a valley that is named for a point may lie beside it.", "The highest power factor is sought among the dopings of 10¹⁷ to 10²¹ per cm³ that give the coefficient the carriers' own sign, and leave the Fermi level within 0.5 eV of the gap. At 900 K it is still rising at one of those limits.", "The remaining notes are on the crystal's structure and ground state.", "The crystal's relaxation moved far from the starting structure.", "Another structure of this formula, one built by analogy with a form of TeSe₂, in space group C2, lies 24 meV per atom below the crystal."]}, "run_times": {"this_property": ["r²SCAN single point, 2 runs (6 atoms): 10 s (60 k-points) and 24 s (240 k-points) on 4 vCPUs (AMD EPYC).", "r²SCAN single point with band energies (6 atoms, 60 k-points, bands at 196 k-points): 11 s on 16 vCPUs (AMD EPYC).", "r²SCAN single point with band energies, 3 runs (6 atoms, 60 k-points): from 16 s (bands at 15 k-points) to 24 s (bands at 60 k-points) on 4 vCPUs (AMD EPYC), summing to 63 s.", "r²SCAN+SOC single point with band energies, 6 runs (6 atoms, 60 k-points): from 12 s (bands at 19 k-points) to 33 s (bands at 155 k-points) on 16 vCPUs (AMD EPYC), summing to 2.5 min.", "Gaussian-process model of a hybrid's correction to the bands, 3 runs: 7 to 8 s each on 4 vCPUs (Intel Xeon), summing to 23 s.", "HSE06+SOC single point with band energies, 2 runs (6 atoms, 36 k-points, light settings): 75 s (bands at 15 k-points) and 1.7 min (bands at 19 k-points) on 16 vCPUs (AMD EPYC).", "BoltzTraP2, band interpolation and Boltzmann transport (6 atoms, 16 bands, 654 irreducible k-points): 14 s on 4 vCPUs (Intel Xeon).", "BoltzTraP2, band interpolation and search for valleys (6 atoms, 16 bands, 654 irreducible k-points): 9 s on 4 vCPUs (Intel Xeon).", "Together these used 99 vCPU-minutes."]}}